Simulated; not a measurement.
{"formula": "Ta2IrSe6", "space_group": "C2/m", "property": "optical response and colour of a metal", "method": {"name": "r²SCAN+rVV10", "program": "dft", "known_error": "In our tests on 21 metals, its reflectance near 633 nm missed the measured one by 4 percentage points in the median, but by 19 to 28 in copper, TiN and AuAl₂, and in an earlier test by 38 in VN."}, "notes": ["The spectrum is that of independent particles, without local fields or spin–orbit coupling. The free electrons' damping isn't calculated, but taken as 0.1 eV. The transitions between bands are smeared by 0.1 eV, and their lifetimes, which would smooth peaks and dips, are left out.", "A reflectance is a flat surface's at normal incidence, and the colour is that of its mirror reflection in daylight. They and ε are means over polarisations. The film is free-standing and has that mean ε, and the sunlight is AM1.5G. The sphere is far smaller than the wavelength, and a value for a range is a mean over photon energy.", "The lowest plasmon is taken as the first energy at which ε₁ rises through zero with an ε₂ under 2, or under 5 if that zero is sharp. The strongest peak of energy loss can lie far higher. Over 8 eV ε₁ often grazes zero, so the plasmon can be many eV wide, and another zero could have counted. Its energy hasn't been tested against measurement."], "caution": "Some of these results are doubtful; see the notes after them.", "structure": {"cell": {"a": 15.902, "b": 3.538, "c": 7.618, "beta": 110.3}, "sites": [["Ir", "2a", 0, 0, 0], ["Ta", "4i", 0.3501, 0, 0.6974], ["Se", "4i", 0.1674, 0, 0.5639], ["Se", "4i", 0.1697, 0, 0.0761], ["Se", "4i", 0.4858, 0, 0.2267]], "relaxed_in": "r²SCAN+rVV10", "starting_structure": "a calculated one from the Alexandria database"}, "values": {"unscreened_plasma_energy_of_free_electrons_eV": 2.13, "least_unscreened_plasma_energy_over_polarisations_eV": 0.47, "polarisation_of_plasmon_and_onset": "in the direction in which the crystal conducts best", "lowest_plasmon_eV": 20.9, "interband_onset_eV": null, "reflectance_percent": {"450 nm": 37, "550 nm": 33, "633 nm": 32, "650 nm": 32}, "permittivity_at_633_nm": {"ε1": 11, "ε2": 4.8}, "interband_ε2": {"0.5 eV": 10, "0.75 eV": 2.7, "1 eV": 3.0, "1.25 eV": 4.4, "1.5 eV": 4.6, "2 eV": 5.0, "3 eV": 10, "5 eV": 11}, "colour_CIELAB": {"L*": 65, "a*": 0, "b*": -4, "C*": 4}, "sunlight_absorbed_by_an_opaque_piece_percent": 66, "daylight_through_a_10_nm_film_percent": 48, "width_of_hyperbolic_range_eV": 0.52, "absorption_of_a_small_sphere_in_water_um2_per_um3": {"400 to 700 nm": 6.9, "700 to 1350 nm": 4.1}, "mean_interband_ε2_from_800_to_2500_nm": 4.2}, "ground_state": {"method": "r²SCAN+rVV10", "program": "dft", "energy_above_hull_meV_per_atom": 76, "magnetic_order": "none"}, "notes_on_the_results": {"notes": ["The free electrons' plasma energy is 2.13 eV (3.6 along b, 0.7 nearly perpendicular to the ab plane and 0.5 at 9° from a). The plasmon is given for light polarised in the direction in which the crystal conducts best. That polarisation's ε₁ first rises through zero at 0.97 eV, but with an ε₂ of 5.7 that is too damped to count as a plasmon. The lowest zero that is sharp, or has little loss, is the plasmon at 20.90 eV.", "Up to 8 eV, the mean ε₂ of the transitions between bands has local peaks of 10 at 0.5 eV, 11 at 3.5 eV and 12 at 4.9 eV. For light polarised in the direction in which the crystal conducts best, the ε₂ of the transitions between bands is already over 1 at 0.3 eV, the lowest energy that is looked at, so no onset is given. A clear window, in which it stays under 1 just above the plasmon, is looked for only where the plasmon lies under 5 eV.", "At 633 nm, depending on the polarisation, the reflectance runs from 29 to 36%, a contrast of 6 points by the unrounded values.", "Between 0.5 and 5 eV, a small sphere of it in water absorbs with its most prominent peak at 0.90 eV, where its cross-section for each volume is 5.8 μm² per μm³ and ε is −2.8 + 6.0i for the polarisation that absorbs most. By 5 eV that cross-section has risen further, to 36. The sphere's plasmon needs ε₁ near −3.5 and a small ε₂.", "From 0.3 eV, the lowest energy that is looked at, to 0.82 eV the crystal is hyperbolic: ε₁ is negative for one polarisation and positive for another, and in both larger in size than ε₂. The loss matters least at 0.30 eV, where ε is −104 + 49i along b and 8.5 + 1.7i at 32° from c. Its upper end is set by the negative ε₁, and just beyond it ε is −6.1 + 6.5i along b.", "Local fields would change ε most for light polarised perpendicular to its layers. Its free electrons move almost only along one direction. Such a metal often opens a gap by a Peierls distortion, which needs a larger cell or less symmetry than the relaxation allows."]}, "run_times": {"this_property": ["r²SCAN+rVV10 single point with independent-particle optics (9 atoms, 405 k-points, 143 bands, k·p interpolation between the k-points): 44 s on 16 vCPUs (AMD EPYC)."]}}